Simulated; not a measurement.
{"formula": "Sc7Si2Te2", "space_group": "Imm2", "property": "pair of antisites", "of": {"defect": "Si and Te on each other's sites", "charge": 0}, "method": {"name": "r²SCAN supercell, relaxed in a fixed cell", "program": "dft", "known_error": "It wasn't checked against measurement; in our tests larger cells changed it by up to 0.52 eV, and may change it by more where the two atoms aren't neighbours or leave their sites."}, "notes": ["Two nearby atoms of unlike elements, from among Sc, Si and Te, were exchanged in an antiferromagnetic supercell of 66 atoms that repeats every 10.2 Å, and all atoms were relaxed in the fixed cell.", "An element's sites are numbered in the order in which the structure lists them.", "The values leave out spin–orbit coupling.", "The remaining notes are on the crystal's structure and ground state.", "r²SCAN can give a metal moments that are too large, or that the real one lacks, and can choose the wrong order."], "caution": "The crystal's structure or ground state is in some doubt; see the notes after the results.", "structure": {"cell": {"a": 4.006, "b": 13.854, "c": 8.791}, "sites": [["Sc", "2a", 0, 0, 0], ["Sc", "4d", 0, 0.1312, 0.4034], ["Sc", "4d", 0, 0.3162, 0.6147], ["Sc", "4d", 0, 0.3475, 0.2439], ["Si", "4d", 0, 0.2341, 0.9238], ["Te", "2a", 0, 0, 0.661], ["Te", "2b", 0, 0.5, 0.7607]], "relaxed_in": "r²SCAN", "starting_structure": "a calculated one from the Alexandria database"}, "values": {"energy_to_exchange_two_nearby_atoms_eV": 0.65}, "ground_state": {"method": "r²SCAN", "program": "dft", "energy_above_hull_meV_per_atom": 35, "magnetic_order": "antiferromagnetic", "kind_of_order_is_decided_in_this_method": false}, "notes_on_the_results": {"notes": ["The cheapest pair is Si–Te2 (3.95 Å), whose exchange takes 0.65 eV.", "The mean distance to the atoms that were nearest to each site goes from 2.77 to 2.90 Å with Te on Si's site (7 Sc, which end at 2.82 to 3.01 Å) and from 2.96 to 2.84 Å with Si on Te2's site (8 Sc, which end at 2.73 to 2.89 Å).", "It has a net moment of 3.56 μB.", "The swap is set against the supercell relaxed without it, which lies 0.10 eV under the undistorted crystal. A learned potential (PET-OMat) gave DFT its first guesses, and found no other low minimum by pushing the atoms around this pair, leaving aside any in which it goes back. Also relaxed: Si–Te1 (3.98 Å), 0.42 eV higher; Sc3–Si (2.70 Å), 2.74 eV higher. That comparison is only on the relaxation's coarser k-points. Further pairs were relaxed only with that potential, which puts Sc1–Te1 (2.98 Å), Sc1–Te2 (3.04 Å), Sc4–Si (2.79 Å) and 11 more higher, though it can misrank them.", "The remaining notes are on the crystal's structure and ground state.", "The magnetic order is undecided, since the lowest states are too close to rank with confidence."]}, "run_times": {"this_property": ["The learned potential PET-OMat, relaxations of a supercell with an antisite pair (66 atoms, 17 defect positions): 54 s on 16 vCPUs (AMD EPYC).", "r²SCAN relaxation in a fixed cell, 5 runs (66 atoms, 12 k-points, spin-polarised): from 7.2 min (5 steps) to 35 min (12 steps) on 16 vCPUs (AMD EPYC), summing to 96 min.", "r²SCAN single point, 6 runs (spin-polarised): from 30 s (22 atoms, 36 k-points) to 26 min (66 atoms, 120 k-points) on 16 vCPUs (AMD EPYC), summing to 64 min.", "Together these used 43 vCPU-hours.", "Its runs, timed or not, include those on the perfect crystal."]}}